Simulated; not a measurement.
{"formula": "Y2Ni3CuGe4", "space_group": "P-4m2", "property": "optical response and colour of a metal", "method": {"name": "r²SCAN", "program": "dft", "known_error": "In our tests on 21 metals, its reflectance near 633 nm missed the measured one by 4 percentage points in the median, but by 19 to 28 in copper, TiN and AuAl₂, and in an earlier test by 38 in VN."}, "notes": ["The spectrum is that of independent particles, without local fields or spin–orbit coupling. The free electrons' damping isn't calculated, but taken as 0.1 eV. The transitions between bands are smeared by 0.1 eV, and their lifetimes, which would smooth peaks and dips, are left out.", "A reflectance is a flat surface's at normal incidence, and the colour is that of its mirror reflection in daylight. They and ε are means over polarisations. The film is free-standing and has that mean ε, and the sunlight is AM1.5G. The sphere is far smaller than the wavelength, and a value for a range is a mean over photon energy.", "The lowest plasmon is taken as the first energy at which ε₁ rises through zero with an ε₂ under 2, or under 5 if that zero is sharp. The strongest peak of energy loss can lie far higher. Over 8 eV ε₁ often grazes zero, so the plasmon can be many eV wide, and another zero could have counted. Its energy hasn't been tested against measurement."], "structure": {"cell": {"a": 4.062, "c": 9.661}, "sites": [["Y", "2g", 0, 0.5, 0.2496], ["Ni", "1a", 0, 0, 0], ["Ni", "2g", 0, 0.5, 0.6231], ["Cu", "1b", 0.5, 0.5, 0], ["Ge", "1c", 0.5, 0.5, 0.5], ["Ge", "1d", 0, 0, 0.5], ["Ge", "2g", 0, 0.5, 0.8649]], "relaxed_in": "r²SCAN", "starting_structure": "a calculated one from the Alexandria database"}, "values": {"unscreened_plasma_energy_of_free_electrons_eV": 5.16, "least_unscreened_plasma_energy_over_polarisations_eV": 4.46, "polarisation_of_plasmon_and_onset": "across c", "lowest_plasmon_eV": 16.46, "interband_onset_eV": null, "reflectance_percent": {"450 nm": 41, "550 nm": 40, "633 nm": 51, "650 nm": 54}, "permittivity_at_633_nm": {"ε1": -3.3, "ε2": 11}, "interband_ε2": {"0.5 eV": 50, "0.75 eV": 36, "1 eV": 29, "1.25 eV": 18, "1.5 eV": 15, "2 eV": 9.7, "3 eV": 10, "5 eV": 9.7}, "plasmonic_quality_−ε1/ε2_at_633_nm": 0.31, "colour_CIELAB": {"L*": 71, "a*": 6, "b*": 2, "C*": 6}, "sunlight_absorbed_by_an_opaque_piece_percent": 42, "daylight_through_a_10_nm_film_percent": 40, "width_of_hyperbolic_range_eV": 0.0, "absorption_of_a_small_sphere_in_water_um2_per_um3": {"400 to 700 nm": 20, "700 to 1350 nm": 6.9}, "mean_interband_ε2_from_800_to_2500_nm": 28}, "ground_state": {"method": "r²SCAN", "program": "dft", "energy_above_hull_meV_per_atom": 0, "magnetic_order": "none"}, "notes_on_the_results": {"notes": ["The free electrons' plasma energy is 5.16 eV (5.5 across c and 4.5 along c). The plasmon is given for light polarised across c, where the crystal conducts best. That polarisation's ε₁ first rises through zero at 2.13 eV, but with an ε₂ of 10 that is too damped to count as a plasmon. The lowest zero that is sharp, or has little loss, is the plasmon at 16.46 eV.", "Up to 8 eV, the mean ε₂ of the transitions between bands has a local peak of 12 at 3.4 eV. For light polarised across c, the ε₂ of the transitions between bands is already over 1 at 0.3 eV, the lowest energy that is looked at, so no onset is given. A clear window, in which it stays under 1 just above the plasmon, is looked for only where the plasmon lies under 5 eV.", "Between 0.5 and 5 eV, a small sphere of it in water absorbs with its most prominent peak at 2.05 eV, where its cross-section for each volume is 22 μm² per μm³ and ε is −1.7 + 7.5i for the polarisation that absorbs most. By 5 eV that cross-section has risen further, to 50. The sphere's plasmon needs ε₁ near −3.5 and a small ε₂.", "From 4.28 eV to 4.90 eV, ε₁ is negative for one polarisation and positive for another, and that is the widest of several such stretches. But to count as hyperbolic it has to be larger in size than ε₂ in both, and no such range is 0.05 eV wide. Within that stretch it comes nearest at 4.44 eV, where ε is 1.9 + 9.7i across c and −0.79 + 9.4i along c."]}, "run_times": {"this_property": ["r²SCAN single point with independent-particle optics (10 atoms, 384 k-points, 192-point k-mesh for the optics, 152 bands, k·p interpolation between the k-points): 95 s on 4 vCPUs (AMD EPYC)."]}}